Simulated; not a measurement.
{"formula": "FeTaO4", "space_group": "Cmm2", "property": "electric field gradients and quadrupole couplings", "method": {"name": "r²SCAN+U (U = 2.5 eV on Fe)", "program": "dft", "known_error": "In our tests on 74 crystals, none a known magnet or with a U, 83 quadrupole couplings lay typically 10% from the measured ones, but small ones can be far off, and in four salts with nearly degenerate d orbitals Fe's Mössbauer splittings were mostly 1.6 to 3 times too large."}, "notes": ["The gradients are for atoms at rest. Vzz is the tensor's principal value of largest size. A coupling is the size of eQVzz/h, for the isotope's tabulated quadrupole moment Q (Stone, IAEA, INDC(NDS)-0833, 2021). A site's number counts its element's sites in the structure's order.", "Spin–orbit coupling is left out, which can move the gradients at and beside Ta. In our tests it moved some heavy elements' by next to nothing, and Bi's in Bi₂Se₃ by over half.", "The gradients are those of the magnetic state, whose order, uneven filling of the orbitals or slight distortion can give a site a gradient or an asymmetry that the structure's symmetry forbids. Where it makes a site's atoms differ, the largest is given. An NQR line leaves out the hyperfine field of that order, which would split it.", "The remaining notes are on the crystal's structure and ground state.", "In our tests on oxides, the gap in r²SCAN with a U missed measured ones by 0.5 eV on average, and was about as often too wide as too narrow.", "r²SCAN+U can choose the wrong magnetic order, or give one to a crystal that really has none."], "caution": "Some of these results are doubtful; see the notes after them.", "structure": {"cell": {"a": 6.588, "b": 6.646, "c": 9.163}, "sites": [["Fe", "2a", 0, 0, 0], ["Fe", "2a", 0, 0, 0.3242], ["Fe", "2b", 0, 0.5, 0.4948], ["Ta", "2a", 0, 0, 0.6532], ["Ta", "2b", 0, 0.5, 0.1744], ["Ta", "2b", 0, 0.5, 0.8337], ["O", "4d", 0.1985, 0, 0.5007], ["O", "4d", 0.1984, 0, 0.8253], ["O", "4d", 0.2004, 0, 0.1602], ["O", "4e", 0, 0.3007, 0.6689], ["O", "4e", 0, 0.3021, 0.3271], ["O", "4e", 0, 0.3067, 0.9946]], "relaxed_in": "r²SCAN+U (U = 2.5 eV on Fe)", "starting_structure": "a calculated one from the Alexandria database"}, "values": {"sites": {"Fe1": {"Vzz_1e21_V_per_m2": -2.0, "asymmetry": 0.63}, "Fe2": {"Vzz_1e21_V_per_m2": 1.73, "asymmetry": 0.16}, "Fe3": {"Vzz_1e21_V_per_m2": 2.87, "asymmetry": 0.87}, "Ta1": {"Vzz_1e21_V_per_m2": -14.2, "asymmetry": 0.13, "isotope": "181Ta", "quadrupole_coupling_size_MHz": 1087, "highest_NQR_line_MHz": 233}, "Ta2": {"Vzz_1e21_V_per_m2": 16.5, "asymmetry": 0.73, "isotope": "181Ta", "quadrupole_coupling_size_MHz": 1263, "highest_NQR_line_MHz": 255}, "Ta3": {"Vzz_1e21_V_per_m2": 12.8, "asymmetry": 0.69, "isotope": "181Ta", "quadrupole_coupling_size_MHz": 977, "highest_NQR_line_MHz": 199}, "O1": {"Vzz_1e21_V_per_m2": 3.93, "asymmetry": 0.61, "Vzz_axis": "at 74° to its shortest bond (to Ta)", "isotope": "17O", "quadrupole_coupling_size_MHz": 2.43, "highest_NQR_line_MHz": 0.686}, "O2": {"Vzz_1e21_V_per_m2": -3.3, "asymmetry": 0.66, "Vzz_axis": "along b", "isotope": "17O", "quadrupole_coupling_size_MHz": 2.05, "highest_NQR_line_MHz": 0.573}, "O3": {"Vzz_1e21_V_per_m2": -4.12, "asymmetry": 0.13, "Vzz_axis": "along b", "isotope": "17O", "quadrupole_coupling_size_MHz": 2.55, "highest_NQR_line_MHz": 0.762}, "O4": {"Vzz_1e21_V_per_m2": -3.88, "asymmetry": 0.69, "Vzz_axis": "along a", "isotope": "17O", "quadrupole_coupling_size_MHz": 2.4, "highest_NQR_line_MHz": 0.669}, "O5": {"Vzz_1e21_V_per_m2": 4.65, "asymmetry": 0.82, "Vzz_axis": "at 76° to its shortest bond (to Ta)", "isotope": "17O", "quadrupole_coupling_size_MHz": 2.88, "highest_NQR_line_MHz": 0.783}, "O6": {"Vzz_1e21_V_per_m2": 3.66, "asymmetry": 0.9, "Vzz_axis": "towards a neighbouring Fe", "isotope": "17O", "quadrupole_coupling_size_MHz": 2.27, "highest_NQR_line_MHz": 0.609}}}, "ground_state": {"method": "r²SCAN+U", "program": "dft", "energy_above_hull_meV_per_atom": 17, "magnetic_order": "ferrimagnetic", "kind_of_order_is_decided_in_this_method": false}, "notes_on_the_results": {"notes": ["By Löwdin's projections, O1's p orbital along the axis of Vzz holds 1.65 electrons, and the two across it 1.70 each on average; O3's p orbital along the axis of Vzz holds 1.75 electrons, and the two across it 1.67 each on average; O5's p orbital along the axis of Vzz holds 1.64 electrons, and the two across it 1.71 each on average. These counts move charge from anions to cations, so they compare only between sites with like neighbours, and to about 0.03 electron. In our tests an imbalance of under 0.2 electron followed the gradient poorly.", "Where the asymmetry is near 1, Vzz's sign and axis say little.", "The remaining notes are on the crystal's structure and ground state.", "The crystal lies 17 meV per atom above another structure of this formula, one from the Materials Project in space group P2/c.", "The magnetic order is undecided, since the lowest states are too close to rank with confidence.", "The gap depends on the order: in r²SCAN+U and on the same k-points, another state, with opposed spins and no net moment, has a gap that is 0.10 eV wider."]}, "run_times": {"this_property": ["r²SCAN+U single point with electric field gradients (18 atoms, 196 k-points, spin-polarised): 36 s on 16 vCPUs (Intel Xeon).", "r²SCAN+U single point (18 atoms, 196 k-points, spin-polarised): 20 s on 16 vCPUs (AMD EPYC).", "Together these used 15 vCPU-minutes."]}}